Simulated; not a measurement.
{"formula": "Hf5CuSb3", "space_group": "P6_3/mcm", "property": "Bader charges", "method": {"name": "r²SCAN, with Bader's analysis of the density", "program": "our DFT code", "known_error": "In our tests on over 100 crystals, our DFT code's and VASP's mean charges of an element differed by 0.01 e in the median, and by about 0.3 e at most, in perchlorates, where our DFT code's match a calculation with all the electrons."}, "notes": ["Sites are numbered by element in the order of the structure's list, and are given only where an element's atoms differ by 0.05 e or more.", "A Bader charge is not an oxidation state: in a salt it's usually smaller, and in an alloy it also counts how the atoms share the space.", "Our own script averages the atoms' charges, and gives any maximum of the density on a bond between two like atoms of a non-metal or metalloid to those atoms.", "Electrons between the atoms, as in an electride, count as an atom's unless the density has a maximum there.", "The values leave out spin–orbit coupling."], "values": {"mean_charges_e": {"Hf": 1.18, "Cu": -1.27, "Sb": -1.55}, "charges_of_unlike_sites_e": {"Hf1": 0.92, "Hf2": 1.36}, "mean_basin_volumes_Å3": {"Hf": 15.9, "Cu": 17.8, "Sb": 27.7}}, "structure": {"cell": {"a": 8.529, "c": 5.729}, "sites": [["Hf", "4d", "1/3", "2/3", 0], ["Hf", "6g", 0.2627, 0, 0.25], ["Cu", "2b", 0, 0, 0], ["Sb", "6g", 0.6136, 0, 0.25]], "relaxed_in": "r²SCAN", "starting_structure": "a calculated one from the Materials Project"}, "ground_state": {"method": "r²SCAN", "program": "our DFT code", "energy_above_hull_meV_per_atom": 0, "magnetic_order": "none"}, "run_times": {"this_property": ["Our DFT code, r²SCAN single point with Bader charges (18 atoms, 324 k-points): 30 s on 16 vCPUs (AMD EPYC)."]}}